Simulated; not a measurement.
{"title": "GaCl₃(g) → GaCl₂* + Cl*, at two atoms of one trimer (bare As and bare As) on GaAs(111)B-2×2", "sort": "dissociative adsorption", "process": "epitaxy on GaAs from the vapour, or its doping, pretreatment or contamination", "equation": "GaCl₃(g) → GaCl₂* + Cl*", "surface": "GaAs(111)B-2×2: one As trimer and one rest atom in each 2×2 unit. It is clean. The site is two atoms of one trimer (As and As), which are bare. In the equation, * marks a group on the surface.", "molecules": ["gallium trichloride"], "series": [{"series": "dissociative adsorption, as the face changes (reaction: GaCl₃(g) → GaCl₂* + Cl*; crystal: GaAs; cover of the other sites: none)", "what_changes": "the face", "here": "(111)B-2×2, at two atoms of one trimer (bare As and bare As)"}, {"series": "dissociative adsorption, as the reaction changes (crystal: GaAs; face: (111)B-2×2; cover of the other sites: none; at two atoms of one trimer (bare As and bare As))", "what_changes": "the reaction", "here": "GaCl₃(g) → GaCl₂* + Cl*"}, {"series": "dissociative adsorption, as the crystal changes (reaction: GaCl₃(g) → GaCl₂* + Cl*; face: (111)B-2×2; cover of the other sites: none; at two atoms of one trimer (bare As and bare As))", "what_changes": "the crystal", "here": "GaAs"}], "method": {"slab": "The slab has 6 atomic layers, and was built at the bulk's r²SCAN+rVV10 lattice constants. Its lowest two layers are held, as is the underside's ending of H on three dangling bonds in four and AsH₃ on the fourth. The top's reconstruction and cover were chosen, and weren't tested against others. For this record DFT relaxed all but the 45 held atoms of the slab's 102 (Ga₃₆As₄₈H₁₈), in a periodic cell of 13.83 by 13.83 Å at 60° (1.66 nm²) that is 27.5 Å high.", "dft": "Plane-wave PAW DFT in our DFT code, with a cutoff of 510 eV (around which the plane waves fade out), a 2×2 mesh of k-points shifted from Γ by 0.5 and 0.5 of a step, Gaussian smearing of 0.02 eV and a dipole correction. Each gas is one molecule in a box, at the same cutoff. Structures were converged on r²SCAN+rVV10's own forces, to 0.03 eV/Å unless a doubt says otherwise, by our optimiser, in which a learned potential only chooses the next point. Each energy is then a single point with a search for lower electronic states, magnetic ones included. The values in HSE06-D3(BJ), rev-vdW-DF2 and RPBE are such single points on r²SCAN+rVV10's structures, and not those methods' own minima or saddles. RPBE has no dispersion term, so can put a state that dispersion binds, as it does a large adsorbed molecule, far too high.", "search": "Paths were searched with the potential PET-MAD (PET-MAD-S 1.6, learned from r²SCAN without spin), with D3(BJ) added. From 2 choices of reacting atoms it relaxed 112 poses with the bonds half made, tried to climb from 16 of them to saddles, and drove the bonds from 10 other starts, and found 25 paths, repeats included. 3 of the lowest paths were then tried in DFT. The record gives one that runs downhill from the gas if there is one, and otherwise the lowest, preferring those without side reactions. Each saddle has a negative curvature in DFT, and was followed down on both sides. A lower path, or another reaction altogether, may exist. Any barrier between the gas and the path's start wasn't searched for in DFT.", "zero_point_terms": "They are harmonic, from the vibrations of 9 atoms at and around the reacting bonds, with all the others held. Each is for r²SCAN+rVV10's own states, and needn't suit a method whose value is between others.", "warnings": "The optimiser's points go through the program's interface for dynamics, which can warn of a trajectory's energy whenever the search jumps to an unrelated structure. A real change of electronic state at a given structure shows against its single point, and is then listed as a doubt."}, "known_errors": ["This sort of step missed our check against measurements. Against 3 measured activation energies of hydrides' and HCl's sticking on Si(001) and Ge(001), with zero-point terms added and the lowest of our mechanisms for each, r²SCAN+rVV10 was off by 0.33 eV on average (98% of their mean size), and too low in each. On the same structures the error was 0.26 eV (77%) in HSE06-D3(BJ), 0.21 eV (62%) in rev-vdW-DF2, 0.19 eV (57%) in RPBE. An apparent activation energy of sticking is only a rough measure of the saddle's energy from the gas.", "In 94 random steps of this kind, a second search with two to four times the tries found a path more than 0.1 eV lower, or one with no barrier, in 6, where barriers averaged 1.0 eV. Six slower ones hadn't ended, and neither search can find a mechanism that wasn't among its routes.", "On our structures, mostly of non-metals, VASP's single points repeated 133 of r²SCAN+rVV10's barriers to 0.008 eV on average (1% of their mean size), and 159 reaction energies to 0.012 eV (1%). A finer k-mesh moved such values by under 0.01 eV on average (under 1%), and by 0.17 eV at most.", "Energies are electronic ones, extrapolated to no smearing, with no zero-point, thermal or entropy terms and no spin–orbit coupling. They hold for this slab and coverage, and the slab's size wasn't varied for this case."], "reacting_bonds": {"site_and_mechanism": "GaCl₂ goes to a surface As atom and Cl to the other", "bonds_to_form": ["Ga103–As97", "Cl104–As98"], "bonds_to_break": ["Ga103–Cl104"], "bonds_free_to_break_or_stay": ["As97–As98"]}, "outcome": "One saddle was found on the path.", "values": [{"quantity": "barrier", "definition": "The energy of the saddle less that of the path's start.", "eV": {"r²SCAN+rVV10": 1.27, "HSE06-D3(BJ)": 1.33, "rev-vdW-DF2": 1.04, "RPBE": 1.19}, "agreement": "The slab's 3 methods with dispersion span 0.29 eV, or 23% of r²SCAN+rVV10's value.", "zero_point_term_to_add_eV": {"r²SCAN+rVV10": -0.02}}, {"quantity": "saddle's energy from the gas", "definition": "The energy of the saddle less that of the reactants apart. It's negative where the saddle lies below the gas's level.", "eV": {"r²SCAN+rVV10": 0.38, "HSE06-D3(BJ)": 0.21, "rev-vdW-DF2": 0.27, "RPBE": 1.22}, "agreement": "The slab's 3 methods with dispersion agree on the sign, and span 0.17 eV, or 45% of r²SCAN+rVV10's value. RPBE, without dispersion, has the same sign as r²SCAN+rVV10.", "zero_point_term_to_add_eV": {"r²SCAN+rVV10": -0.01}}, {"quantity": "reverse barrier", "definition": "The energy of the saddle less that of the path's end.", "eV": {"r²SCAN+rVV10": 0.74, "HSE06-D3(BJ)": 0.84, "rev-vdW-DF2": 0.62, "RPBE": 0.69}, "agreement": "The slab's 3 methods with dispersion span 0.22 eV, or 30% of r²SCAN+rVV10's value.", "zero_point_term_to_add_eV": {"r²SCAN+rVV10": -0.02}}, {"quantity": "adsorption energy", "definition": "The energy of the path's start less that of the reactants apart. It's negative where the gas binds, before it reacts. Only places near the reacting sites were searched.", "eV": {"r²SCAN+rVV10": -0.89, "HSE06-D3(BJ)": -1.12, "rev-vdW-DF2": -0.78, "RPBE": 0.03}, "agreement": "The slab's 3 methods with dispersion agree on the sign, and span 0.34 eV, or 38% of r²SCAN+rVV10's value.", "zero_point_term_to_add_eV": {"r²SCAN+rVV10": 0.02}}, {"quantity": "reaction energy", "definition": "The energy of the path's end less that of the reactants apart. It's negative where the step releases energy. The product is the minimum in which this path ends, and may not be the lowest.", "eV": {"r²SCAN+rVV10": -0.35, "HSE06-D3(BJ)": -0.64, "rev-vdW-DF2": -0.35, "RPBE": 0.53}, "agreement": "The slab's 3 methods with dispersion agree on the sign, and span 0.29 eV, or 83% of r²SCAN+rVV10's value. RPBE, without dispersion, has the opposite sign to r²SCAN+rVV10.", "zero_point_term_to_add_eV": {"r²SCAN+rVV10": 0.01}}], "rate_constants": {"about": "log₁₀ of rates in s⁻¹ over one saddle at one site, by harmonic transition-state theory. Each takes its method's energies, and r²SCAN+rVV10's quantum vibrations of the atoms that the zero-point terms cover, with those under 50 cm⁻¹ raised to that. The spread is that of the methods with dispersion. It isn't the whole error, since tunnelling, other paths, anharmonic motion and the other atoms' entropy are left out. None is given where a barrier is too low for the theory, or from a molecule that the method binds by under 3kT. They haven't been checked against measurements, and aren't rates of growth or etching.", "tables": [{"of": "From the gas over the saddle. It's for a free site and an ideal gas at 1 Torr, and holds while adsorbed molecules mostly desorb again. None is given where they would mostly fill the site.", "rates": [{"celsius": 400, "log10_per_second": {"r²SCAN+rVV10": -1.6, "HSE06-D3(BJ)": -0.3, "rev-vdW-DF2": -0.7, "RPBE": -7.8}, "spread_in_decades": 1.3}, {"celsius": 550, "log10_per_second": {"r²SCAN+rVV10": -0.9, "HSE06-D3(BJ)": 0.2, "rev-vdW-DF2": -0.2, "RPBE": -6.0}, "spread_in_decades": 1.1}, {"celsius": 700, "log10_per_second": {"r²SCAN+rVV10": -0.4, "HSE06-D3(BJ)": 0.5, "rev-vdW-DF2": 0.2, "RPBE": -4.7}, "spread_in_decades": 0.9}]}, {"of": "From the path's start over the saddle. The molecule can desorb instead, so this doesn't rank gases by how readily they react.", "rates": [{"celsius": 400, "log10_per_second": {"r²SCAN+rVV10": 3.5, "HSE06-D3(BJ)": 3.0, "rev-vdW-DF2": 5.2, "RPBE": null}, "spread_in_decades": 2.2}, {"celsius": 550, "log10_per_second": {"r²SCAN+rVV10": 5.2, "HSE06-D3(BJ)": 4.8, "rev-vdW-DF2": 6.6, "RPBE": null}, "spread_in_decades": 1.8}, {"celsius": 700, "log10_per_second": {"r²SCAN+rVV10": 6.4, "HSE06-D3(BJ)": 6.1, "rev-vdW-DF2": 7.6, "RPBE": null}, "spread_in_decades": 1.5}]}, {"of": "Backwards from the path's end over the saddle.", "rates": [{"celsius": 400, "log10_per_second": {"r²SCAN+rVV10": 7.5, "HSE06-D3(BJ)": 6.7, "rev-vdW-DF2": 8.4, "RPBE": 7.9}, "spread_in_decades": 1.7}, {"celsius": 550, "log10_per_second": {"r²SCAN+rVV10": 8.5, "HSE06-D3(BJ)": 7.9, "rev-vdW-DF2": 9.2, "RPBE": 8.8}, "spread_in_decades": 1.3}, {"celsius": 700, "log10_per_second": {"r²SCAN+rVV10": 9.2, "HSE06-D3(BJ)": 8.6, "rev-vdW-DF2": 9.8, "RPBE": 9.4}, "spread_in_decades": 1.2}]}]}, "states": {"about": "All of these are r²SCAN+rVV10's, unless a key names another method. An atom's number is its place in the cell, and a bonded neighbour is any atom within about 1.3 times the sum of the covalent radii, which at a saddle can be a mere contact. Energies count from the surface before the step, with any arriving gas far away. An imaginary wavenumber is from DFT's curvature along a direction that the optimiser's model gave, so its size is a lower limit. Bader's charges are left out where their basins were doubtful, and on a slab with covalent bonds between like atoms, where their signs can mislead. Löwdin's are on another scale, and are too positive by the electrons that their orbitals miss, as their mean shows. A slab's gap and edges are those of the whole thin slab at its k-points, surface states and underside included, so they aren't the material's own. Those points omit Γ, so they can overstate even the slab's gap, and serve only to compare states. Where a molecule has no bound empty level, its LUMO is a state of its box. The dipole is the whole cell's, and is positive where its positive end is on top.", "in_order": [{"state": "the surface before the step", "is": "a minimum", "lengths_Å": {"As97–As98": 2.48}, "bonded_neighbours_Å": {"As97": "As4 2.45, As98 2.48, As99 2.49", "As98": "As6 2.45, As99 2.48, As97 2.48"}, "loewdin_charges_e": {"As97": 0.08, "As98": 0.08, "mean of all atoms": 0.03}, "gap_eV": {"r²SCAN+rVV10": 1.77, "HSE06-D3(BJ)": 2.16}, "band_edges_from_the_vacuum_eV": {"r²SCAN+rVV10": {"highest_filled": -5.3, "lowest_empty": -3.53}, "HSE06-D3(BJ)": {"highest_filled": -5.48, "lowest_empty": -3.32}}, "dipole_e_Å": -1.54}, {"state": "the arriving gas", "is": "a molecule of GaCl₃", "lengths_Å": {"Ga103–Cl104": 2.1}, "bonded_neighbours_Å": {"Ga103": "Cl104 2.10, Cl105 2.10, Cl106 2.10", "Cl104": "Ga103 2.10"}, "loewdin_charges_e": {"Ga103": 0.85, "Cl104": -0.21, "mean of all atoms": 0.05}, "homo_lumo_gap_eV": {"r²SCAN+rVV10": 5.66, "HSE06-D3(BJ)": 6.6}}, {"state": "the path's start", "is": "a minimum", "energy_eV": -0.89, "lengths_Å": {"Ga103–As97": 4.1, "Cl104–As98": 3.53, "Ga103–Cl104": 2.17, "As97–As98": 2.45}, "bonded_neighbours_Å": {"As97": "As4 2.44, As98 2.45, As99 2.52", "As98": "As6 2.42, As97 2.45, As99 2.46, Ga103 2.53", "Ga103": "Cl105 2.13, Cl106 2.14, Cl104 2.17, As98 2.53", "Cl104": "Ga103 2.17"}, "loewdin_charges_e": {"As97": 0.12, "As98": 0.17, "Ga103": 0.62, "Cl104": -0.29, "mean of all atoms": 0.03}, "gap_eV": {"r²SCAN+rVV10": 1.75, "HSE06-D3(BJ)": 2.14}, "dipole_e_Å": -2.12, "other_bonds_since_the_reactants": "As98–Ga103 formed"}, {"state": "the saddle", "is": "a saddle", "energy_eV": 0.38, "lengths_Å": {"Ga103–As97": 2.9, "Cl104–As98": 2.57, "Ga103–Cl104": 2.99, "As97–As98": 2.96}, "angles_deg": {"Cl104–Ga103–As97": 121, "As98–As97–Ga103": 48, "Ga103–Cl104–As98": 50, "As97–As98–Cl104": 136}, "imaginary_wavenumber_per_cm": 110, "bonded_neighbours_Å": {"As97": "As99 2.39, As4 2.44, As98 2.96, Ga103 2.90", "As98": "Ga103 2.39, As6 2.41, As99 2.63, As97 2.96, Cl104 2.57", "Ga103": "Cl106 2.11, Cl105 2.14, As98 2.39, As97 2.90", "Cl104": "As98 2.57"}, "loewdin_charges_e": {"As97": 0.11, "As98": 0.29, "Ga103": 0.56, "Cl104": -0.42, "mean of all atoms": 0.03}, "gap_eV": {"r²SCAN+rVV10": 1.16, "HSE06-D3(BJ)": 1.57}, "dipole_e_Å": -2.05, "other_bonds_since_the_reactants": "As98–Ga103 formed"}, {"state": "the path's end", "is": "a minimum", "energy_eV": -0.35, "lengths_Å": {"Ga103–As97": 2.44, "Cl104–As98": 2.21, "Ga103–Cl104": 4.24, "As97–As98": 3.37}, "bonded_neighbours_Å": {"As97": "Ga103 2.44, As4 2.46, As99 2.48", "As98": "Cl104 2.21, As6 2.43, As99 2.52, Ga103 2.63", "Ga103": "Cl106 2.14, Cl105 2.16, As97 2.44, As98 2.63", "Cl104": "As98 2.21"}, "loewdin_charges_e": {"As97": 0.03, "As98": 0.4, "Ga103": 0.47, "Cl104": -0.21, "mean of all atoms": 0.03}, "gap_eV": {"r²SCAN+rVV10": 1.72, "HSE06-D3(BJ)": 2.12}, "dipole_e_Å": -2.08, "other_bonds_since_the_reactants": "As98–Ga103 formed"}]}, "structures": {"about": "Positions in Å of the reacting groups and the atoms that hold them, with the vacuum along +z. The slab is periodic in its plane, so two bonded atoms may be printed a cell apart. The minima and saddles are r²SCAN+rVV10's.", "the path's start": "As4 8.09 2.05 16.14; As6 11.46 3.98 16.13; As97 8.42 2.71 18.46; As98 10.52 3.95 18.36; As99 8.42 5.22 18.50; Ga103 12.00 3.40 20.34; Cl104 13.86 4.13 19.49; Cl105 11.17 4.52 21.96; Cl106 11.94 1.26 20.48", "the saddle": "As4 8.11 2.05 16.21; As6 11.49 3.97 16.10; As97 8.42 2.84 18.49; As98 10.93 4.41 18.41; As99 8.43 5.24 18.49; Ga103 10.87 2.66 20.03; Cl104 13.37 4.02 19.11; Cl105 10.12 3.57 21.82; Cl106 11.67 0.71 20.25", "the path's end": "As4 8.05 2.04 16.22; As6 11.51 3.99 16.13; As97 7.66 2.90 18.49; As98 10.81 4.08 18.46; As99 8.57 5.21 18.54; Ga103 9.57 2.24 19.86; Cl104 12.39 5.36 19.33; Cl105 9.54 3.42 21.67; Cl106 10.27 0.24 20.15"}, "run_times": ["relaxations with the learned potential PET-MAD and D3(BJ) (102 atoms): 36 s on 8 vCPUs (Intel Xeon).", "search for the step's paths with the learned potential PET-MAD and D3(BJ) (106 atoms): 2,129 s on 16 vCPUs (AMD EPYC).", "r²SCAN+rVV10 relaxation in our DFT code, with the learned potential PET-MAD choosing the steps, 3 runs (102 to 106 atoms): 153 to 194 s each on 16 vCPUs (AMD EPYC, Intel Xeon).", "r²SCAN+rVV10 single point in our DFT code, with a search for lower electronic states, 6 runs (102 to 106 atoms): 239 to 932 s each on 16 vCPUs (AMD EPYC, AMD EPYC 9755, Intel Xeon, Intel Xeon 6975P-C).", "r²SCAN+rVV10 relaxation of a molecule in our DFT code, with the learned potential PET-MAD choosing the steps (4 atoms): 15 s on 8 vCPUs (AMD EPYC).", "r²SCAN+rVV10 single point of a molecule in our DFT code, with a search for lower electronic states (4 atoms): 17 s on 8 vCPUs (AMD EPYC).", "r²SCAN+rVV10 search for saddles and their ends in our DFT code, with the learned potential PET-MAD choosing the steps (106 atoms): 1,749 s on 16 vCPUs (AMD EPYC).", "rev-vdW-DF2 single point of a molecule in our DFT code, with a search for lower electronic states (4 atoms): 13 s on 8 vCPUs (AMD EPYC).", "RPBE single point of a molecule in our DFT code, with a search for lower electronic states (4 atoms): 8 s on 8 vCPUs (AMD EPYC).", "HSE06-D3(BJ) single point of a molecule in our DFT code, with a search for lower electronic states (4 atoms): 15 s on 8 vCPUs (AMD EPYC).", "rev-vdW-DF2 single point in our DFT code, with a search for lower electronic states (102 atoms): 183 s on 16 vCPUs (Intel Xeon).", "RPBE single point in our DFT code, with a search for lower electronic states (102 atoms): 136 s on 16 vCPUs (AMD EPYC).", "HSE06-D3(BJ) single point in our DFT code, with a search for lower electronic states (102 atoms): 1,056 s on 32 vCPUs (Intel Xeon).", "rev-vdW-DF2 single points on 3 structures in our DFT code, with a search for lower electronic states (106 atoms): 509 s on 16 vCPUs (AMD EPYC).", "RPBE single points on 3 structures in our DFT code, with a search for lower electronic states (106 atoms): 408 s on 16 vCPUs (AMD EPYC).", "HSE06-D3(BJ) single points on 3 structures in our DFT code, with a search for lower electronic states (106 atoms): 106 s on one H100.", "r²SCAN+rVV10 force constants by finite differences in our DFT code, 4 runs (102 to 106 atoms): 885 to 2,968 s each on 16 vCPUs (AMD EPYC, AMD EPYC 9755).", "r²SCAN+rVV10 force constants by finite differences in our DFT code (4 atoms): 50 s on 8 vCPUs (AMD EPYC)."]}